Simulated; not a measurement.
{"series": "A molecule breaks one of a surface atom's bonds (the proton's relay: none; the surface: Si(111), with one OH on each top Si atom; the site: 1; the bond: to OH; the atom's end groups: (OH); the atom's bonds to the solid: 3)", "what_changes": "the etchant", "about": "These values are gathered from the members' own records, and the series may have further members that aren't given here. A pair of members is compared in the methods that have both. The methods disagree on it if two put it in opposite orders, each by more than any stated margin, and it's otherwise too close to tell if one is within that margin. Signs are counted likewise. A percentage is null where the mean size is within the margin. Agreement between methods doesn't show that they're right.", "quantities": [{"quantity": "the barrier from the lowest earlier minimum on the surface to the saddle, in eV", "methods_and_checks": ["Plane-wave PAW DFT on slabs in VASP 6.6.1, with no zero-point terms. A learned potential proposed the structures, r²SCAN+rVV10 converged them, and any other method is a single point on those. Where 17 saddles from the same search were set against experiments, mostly for small molecules on silicon and metals, r²SCAN+rVV10's energy from the gas was off by 0.38 eV on average (70% of their mean size), and too low in 16. Against seven measured activation energies of eliminations from silanes, halodisilanes and germanes in the gas, r²SCAN+rVV10 with zero-point terms was off by 0.18 eV on average (8%), and missed our mark on the changes between like reactions (0.28 eV off, or about 100% of their mean size). On those molecules ωB97M-V (7%) and CCSD(T) (5%) met our marks. The highest step of one atom's removal didn't predict the measured activation energies of eight whole etches of Si and SiO₂, and missed our mark. Three of those, all by halogens or their atoms, had a stage for which no path to a stable product was found, and the other five were off by 0.8 eV on average (about 80%). These checks, and any counts of repeated searches, are from calculations in our DFT code, another code. The quickest 26 of 28 steps that were searched afresh in both codes had the same sort of outcome, though in one a search found only a part of the path. Their r²SCAN+rVV10 barriers and other energies differed by a mean 0.018 eV (under 2%), and by at most 0.05 eV but for two reaction energies (0.13 and 0.28 eV), whose searches probably found different products. The other 2 weren't compared. RPBE has no dispersion term, so can put a state that dispersion binds, as it does a large adsorbed molecule, far too high. The methods' agreement is therefore also counted without it. A value “on a cluster” is a hybrid's on the slab, corrected to the named method on a cluster that is cut from it, and so isn't independent of that hybrid's."], "members": [{"member": "HBr", "note": "Its own record lists a doubt. Its path starts with one bond already parted, for which no saddle was located. In its adsorbed state a proton is shared or has passed to a base.", "r²SCAN+rVV10": 0.58, "CCSD(T) on a cluster": 0.59, "HSE06-D3(BJ)": 0.58, "rev-vdW-DF2": 0.48, "RPBE": 0.8, "ωB97M-V on a cluster": 0.54}, {"member": "HCl", "note": "Its own record lists a doubt. Its path starts with one bond already parted, for which no saddle was located. In its adsorbed complex a proton is shared or has passed to a base.", "r²SCAN+rVV10": 0.61, "CCSD(T) on a cluster": 0.6, "HSE06-D3(BJ)": 0.62, "rev-vdW-DF2": 0.54, "RPBE": 0.84, "ωB97M-V on a cluster": 0.55}], "agreement": {"margin": 0.03, "all methods but CCSD(T) on a cluster and RPBE and ωB97M-V on a cluster": {"on_each_member's_sign": {"agree": 2, "disagree": 0}, "on_each_pair's_order": {"agree": 0, "disagree": 0, "too_close_to_tell": 1}}, "all methods": {"on_each_member's_sign": {"agree": 2, "disagree": 0}, "on_each_pair's_order": {"agree": 0, "disagree": 0, "too_close_to_tell": 1}}, "HSE06-D3(BJ) against r²SCAN+rVV10": {"on_each_member's_sign": {"agree": 2, "disagree": 0}, "on_each_pair's_order": {"agree": 0, "disagree": 0, "too_close_to_tell": 1}, "mean_difference": 0.005, "mean_absolute_difference_as_percent_of_the_mean_size": 0.8, "mean_absolute_difference_in_changes_between_members_as_percent_of_their_mean_size": 33.3}, "rev-vdW-DF2 against r²SCAN+rVV10": {"on_each_member's_sign": {"agree": 2, "disagree": 0}, "on_each_pair's_order": {"agree": 0, "disagree": 0, "too_close_to_tell": 1}, "mean_difference": -0.085, "mean_absolute_difference_as_percent_of_the_mean_size": 14.3, "mean_absolute_difference_in_changes_between_members_as_percent_of_their_mean_size": 100.0}, "CCSD(T) on a cluster against r²SCAN+rVV10": {"on_each_member's_sign": {"agree": 2, "disagree": 0}, "on_each_pair's_order": {"agree": 0, "disagree": 0, "too_close_to_tell": 1}, "mean_difference": 0.0, "mean_absolute_difference_as_percent_of_the_mean_size": 1.7, "mean_absolute_difference_in_changes_between_members_as_percent_of_their_mean_size": 66.7}, "RPBE against r²SCAN+rVV10": {"on_each_member's_sign": {"agree": 2, "disagree": 0}, "on_each_pair's_order": {"agree": 0, "disagree": 0, "too_close_to_tell": 1}, "mean_difference": 0.225, "mean_absolute_difference_as_percent_of_the_mean_size": 37.8, "mean_absolute_difference_in_changes_between_members_as_percent_of_their_mean_size": 33.3}, "ωB97M-V on a cluster against r²SCAN+rVV10": {"on_each_member's_sign": {"agree": 2, "disagree": 0}, "on_each_pair's_order": {"agree": 0, "disagree": 0, "too_close_to_tell": 1}, "mean_difference": -0.05, "mean_absolute_difference_as_percent_of_the_mean_size": 8.4, "mean_absolute_difference_in_changes_between_members_as_percent_of_their_mean_size": 66.7}}}, {"quantity": "the largest rise on the whole way from the reactants to the products, any desorption included, in eV", "methods_and_checks": ["Plane-wave PAW DFT on slabs in VASP 6.6.1, with no zero-point terms. A learned potential proposed the structures, r²SCAN+rVV10 converged them, and any other method is a single point on those. Where 17 saddles from the same search were set against experiments, mostly for small molecules on silicon and metals, r²SCAN+rVV10's energy from the gas was off by 0.38 eV on average (70% of their mean size), and too low in 16. Against seven measured activation energies of eliminations from silanes, halodisilanes and germanes in the gas, r²SCAN+rVV10 with zero-point terms was off by 0.18 eV on average (8%), and missed our mark on the changes between like reactions (0.28 eV off, or about 100% of their mean size). On those molecules ωB97M-V (7%) and CCSD(T) (5%) met our marks. The highest step of one atom's removal didn't predict the measured activation energies of eight whole etches of Si and SiO₂, and missed our mark. Three of those, all by halogens or their atoms, had a stage for which no path to a stable product was found, and the other five were off by 0.8 eV on average (about 80%). These checks, and any counts of repeated searches, are from calculations in our DFT code, another code. The quickest 26 of 28 steps that were searched afresh in both codes had the same sort of outcome, though in one a search found only a part of the path. Their r²SCAN+rVV10 barriers and other energies differed by a mean 0.018 eV (under 2%), and by at most 0.05 eV but for two reaction energies (0.13 and 0.28 eV), whose searches probably found different products. The other 2 weren't compared. RPBE has no dispersion term, so can put a state that dispersion binds, as it does a large adsorbed molecule, far too high. The methods' agreement is therefore also counted without it. A value “on a cluster” is a hybrid's on the slab, corrected to the named method on a cluster that is cut from it, and so isn't independent of that hybrid's."], "members": [{"member": "HBr", "note": "Its own record lists a doubt. Its path starts with one bond already parted, for which no saddle was located. In its adsorbed state a proton is shared or has passed to a base.", "r²SCAN+rVV10": 0.58, "CCSD(T) on a cluster": 0.59, "HSE06-D3(BJ)": 0.58, "rev-vdW-DF2": 0.48, "RPBE": 0.8, "ωB97M-V on a cluster": 0.54}, {"member": "HCl", "note": "Its own record lists a doubt. Its path starts with one bond already parted, for which no saddle was located. In its adsorbed complex a proton is shared or has passed to a base.", "r²SCAN+rVV10": 0.61, "CCSD(T) on a cluster": 0.6, "HSE06-D3(BJ)": 0.62, "rev-vdW-DF2": 0.54, "RPBE": 0.84, "ωB97M-V on a cluster": 0.55}], "agreement": {"margin": 0.03, "all methods but CCSD(T) on a cluster and RPBE and ωB97M-V on a cluster": {"on_each_member's_sign": {"agree": 2, "disagree": 0}, "on_each_pair's_order": {"agree": 0, "disagree": 0, "too_close_to_tell": 1}}, "all methods": {"on_each_member's_sign": {"agree": 2, "disagree": 0}, "on_each_pair's_order": {"agree": 0, "disagree": 0, "too_close_to_tell": 1}}, "HSE06-D3(BJ) against r²SCAN+rVV10": {"on_each_member's_sign": {"agree": 2, "disagree": 0}, "on_each_pair's_order": {"agree": 0, "disagree": 0, "too_close_to_tell": 1}, "mean_difference": 0.005, "mean_absolute_difference_as_percent_of_the_mean_size": 0.8, "mean_absolute_difference_in_changes_between_members_as_percent_of_their_mean_size": 33.3}, "rev-vdW-DF2 against r²SCAN+rVV10": {"on_each_member's_sign": {"agree": 2, "disagree": 0}, "on_each_pair's_order": {"agree": 0, "disagree": 0, "too_close_to_tell": 1}, "mean_difference": -0.085, "mean_absolute_difference_as_percent_of_the_mean_size": 14.3, "mean_absolute_difference_in_changes_between_members_as_percent_of_their_mean_size": 100.0}, "CCSD(T) on a cluster against r²SCAN+rVV10": {"on_each_member's_sign": {"agree": 2, "disagree": 0}, "on_each_pair's_order": {"agree": 0, "disagree": 0, "too_close_to_tell": 1}, "mean_difference": 0.0, "mean_absolute_difference_as_percent_of_the_mean_size": 1.7, "mean_absolute_difference_in_changes_between_members_as_percent_of_their_mean_size": 66.7}, "RPBE against r²SCAN+rVV10": {"on_each_member's_sign": {"agree": 2, "disagree": 0}, "on_each_pair's_order": {"agree": 0, "disagree": 0, "too_close_to_tell": 1}, "mean_difference": 0.225, "mean_absolute_difference_as_percent_of_the_mean_size": 37.8, "mean_absolute_difference_in_changes_between_members_as_percent_of_their_mean_size": 33.3}, "ωB97M-V on a cluster against r²SCAN+rVV10": {"on_each_member's_sign": {"agree": 2, "disagree": 0}, "on_each_pair's_order": {"agree": 0, "disagree": 0, "too_close_to_tell": 1}, "mean_difference": -0.05, "mean_absolute_difference_as_percent_of_the_mean_size": 8.4, "mean_absolute_difference_in_changes_between_members_as_percent_of_their_mean_size": 66.7}}}, {"quantity": "the saddle's energy from the gas, in eV", "methods_and_checks": ["Plane-wave PAW DFT on slabs in VASP 6.6.1, with no zero-point terms. A learned potential proposed the structures, r²SCAN+rVV10 converged them, and any other method is a single point on those. Where 17 saddles from the same search were set against experiments, mostly for small molecules on silicon and metals, r²SCAN+rVV10's energy from the gas was off by 0.38 eV on average (70% of their mean size), and too low in 16. Against seven measured activation energies of eliminations from silanes, halodisilanes and germanes in the gas, r²SCAN+rVV10 with zero-point terms was off by 0.18 eV on average (8%), and missed our mark on the changes between like reactions (0.28 eV off, or about 100% of their mean size). On those molecules ωB97M-V (7%) and CCSD(T) (5%) met our marks. The highest step of one atom's removal didn't predict the measured activation energies of eight whole etches of Si and SiO₂, and missed our mark. Three of those, all by halogens or their atoms, had a stage for which no path to a stable product was found, and the other five were off by 0.8 eV on average (about 80%). These checks, and any counts of repeated searches, are from calculations in our DFT code, another code. The quickest 26 of 28 steps that were searched afresh in both codes had the same sort of outcome, though in one a search found only a part of the path. Their r²SCAN+rVV10 barriers and other energies differed by a mean 0.018 eV (under 2%), and by at most 0.05 eV but for two reaction energies (0.13 and 0.28 eV), whose searches probably found different products. The other 2 weren't compared. RPBE has no dispersion term, so can put a state that dispersion binds, as it does a large adsorbed molecule, far too high. The methods' agreement is therefore also counted without it. A value “on a cluster” is a hybrid's on the slab, corrected to the named method on a cluster that is cut from it, and so isn't independent of that hybrid's."], "members": [{"member": "HBr", "note": "Its own record lists a doubt. Its path starts with one bond already parted, for which no saddle was located. In its adsorbed state a proton is shared or has passed to a base.", "r²SCAN+rVV10": -0.08, "CCSD(T) on a cluster": 0.13, "HSE06-D3(BJ)": -0.08, "rev-vdW-DF2": -0.17, "RPBE": 0.74, "ωB97M-V on a cluster": 0.0}, {"member": "HCl", "note": "Its own record lists a doubt. Its path starts with one bond already parted, for which no saddle was located. In its adsorbed complex a proton is shared or has passed to a base.", "r²SCAN+rVV10": 0.03, "CCSD(T) on a cluster": 0.26, "HSE06-D3(BJ)": 0.08, "rev-vdW-DF2": -0.03, "RPBE": 0.81, "ωB97M-V on a cluster": 0.12}], "agreement": {"margin": 0.03, "all methods but CCSD(T) on a cluster and RPBE and ωB97M-V on a cluster": {"on_each_member's_sign": {"agree": 1, "disagree": 0, "too_close_to_tell": 1}, "on_each_pair's_order": {"agree": 1, "disagree": 0}}, "all methods": {"on_each_member's_sign": {"agree": 0, "disagree": 1, "too_close_to_tell": 1}, "on_each_pair's_order": {"agree": 1, "disagree": 0}}, "HSE06-D3(BJ) against r²SCAN+rVV10": {"on_each_member's_sign": {"agree": 1, "disagree": 0, "too_close_to_tell": 1}, "on_each_pair's_order": {"agree": 1, "disagree": 0}, "mean_difference": 0.025, "mean_absolute_difference_as_percent_of_the_mean_size": 45.5, "mean_absolute_difference_in_changes_between_members_as_percent_of_their_mean_size": 45.5}, "rev-vdW-DF2 against r²SCAN+rVV10": {"on_each_member's_sign": {"agree": 1, "disagree": 0, "too_close_to_tell": 1}, "on_each_pair's_order": {"agree": 1, "disagree": 0}, "mean_difference": -0.075, "mean_absolute_difference_as_percent_of_the_mean_size": 136.4, "mean_absolute_difference_in_changes_between_members_as_percent_of_their_mean_size": 27.3}, "CCSD(T) on a cluster against r²SCAN+rVV10": {"on_each_member's_sign": {"agree": 0, "disagree": 1, "too_close_to_tell": 1}, "on_each_pair's_order": {"agree": 1, "disagree": 0}, "mean_difference": 0.22, "mean_absolute_difference_as_percent_of_the_mean_size": 400.0, "mean_absolute_difference_in_changes_between_members_as_percent_of_their_mean_size": 18.2}, "RPBE against r²SCAN+rVV10": {"on_each_member's_sign": {"agree": 0, "disagree": 1, "too_close_to_tell": 1}, "on_each_pair's_order": {"agree": 1, "disagree": 0}, "mean_difference": 0.8, "mean_absolute_difference_as_percent_of_the_mean_size": 1454.5, "mean_absolute_difference_in_changes_between_members_as_percent_of_their_mean_size": 36.4}, "ωB97M-V on a cluster against r²SCAN+rVV10": {"on_each_member's_sign": {"agree": 0, "disagree": 0, "too_close_to_tell": 2}, "on_each_pair's_order": {"agree": 1, "disagree": 0}, "mean_difference": 0.085, "mean_absolute_difference_as_percent_of_the_mean_size": 154.5, "mean_absolute_difference_in_changes_between_members_as_percent_of_their_mean_size": 9.1}}}, {"quantity": "the adsorption energy, in eV", "methods_and_checks": ["Plane-wave PAW DFT on slabs in VASP 6.6.1, with no zero-point terms. A learned potential proposed the structures, r²SCAN+rVV10 converged them, and any other method is a single point on those. Where 17 saddles from the same search were set against experiments, mostly for small molecules on silicon and metals, r²SCAN+rVV10's energy from the gas was off by 0.38 eV on average (70% of their mean size), and too low in 16. Against seven measured activation energies of eliminations from silanes, halodisilanes and germanes in the gas, r²SCAN+rVV10 with zero-point terms was off by 0.18 eV on average (8%), and missed our mark on the changes between like reactions (0.28 eV off, or about 100% of their mean size). On those molecules ωB97M-V (7%) and CCSD(T) (5%) met our marks. The highest step of one atom's removal didn't predict the measured activation energies of eight whole etches of Si and SiO₂, and missed our mark. Three of those, all by halogens or their atoms, had a stage for which no path to a stable product was found, and the other five were off by 0.8 eV on average (about 80%). These checks, and any counts of repeated searches, are from calculations in our DFT code, another code. The quickest 26 of 28 steps that were searched afresh in both codes had the same sort of outcome, though in one a search found only a part of the path. Their r²SCAN+rVV10 barriers and other energies differed by a mean 0.018 eV (under 2%), and by at most 0.05 eV but for two reaction energies (0.13 and 0.28 eV), whose searches probably found different products. The other 2 weren't compared. RPBE has no dispersion term, so can put a state that dispersion binds, as it does a large adsorbed molecule, far too high. The methods' agreement is therefore also counted without it. A value “on a cluster” is a hybrid's on the slab, corrected to the named method on a cluster that is cut from it, and so isn't independent of that hybrid's."], "members": [{"member": "HBr", "note": "Its own record lists a doubt. Its path starts with one bond already parted, for which no saddle was located. In its adsorbed state a proton is shared or has passed to a base.", "r²SCAN+rVV10": -0.66, "CCSD(T) on a cluster": -0.46, "HSE06-D3(BJ)": -0.66, "rev-vdW-DF2": -0.65, "RPBE": -0.06, "ωB97M-V on a cluster": -0.54}, {"member": "HCl", "note": "Its own record lists a doubt. Its path starts with one bond already parted, for which no saddle was located. In its adsorbed complex a proton is shared or has passed to a base.", "r²SCAN+rVV10": -0.58, "CCSD(T) on a cluster": -0.35, "HSE06-D3(BJ)": -0.54, "rev-vdW-DF2": -0.57, "RPBE": -0.02, "ωB97M-V on a cluster": -0.43}], "agreement": {"margin": 0.03, "all methods but CCSD(T) on a cluster and RPBE and ωB97M-V on a cluster": {"on_each_member's_sign": {"agree": 2, "disagree": 0}, "on_each_pair's_order": {"agree": 1, "disagree": 0}}, "all methods": {"on_each_member's_sign": {"agree": 1, "disagree": 0, "too_close_to_tell": 1}, "on_each_pair's_order": {"agree": 1, "disagree": 0}}, "HSE06-D3(BJ) against r²SCAN+rVV10": {"on_each_member's_sign": {"agree": 2, "disagree": 0}, "on_each_pair's_order": {"agree": 1, "disagree": 0}, "mean_difference": 0.02, "mean_absolute_difference_as_percent_of_the_mean_size": 3.2, "mean_absolute_difference_in_changes_between_members_as_percent_of_their_mean_size": 50.0}, "rev-vdW-DF2 against r²SCAN+rVV10": {"on_each_member's_sign": {"agree": 2, "disagree": 0}, "on_each_pair's_order": {"agree": 1, "disagree": 0}, "mean_difference": 0.01, "mean_absolute_difference_as_percent_of_the_mean_size": 1.6, "mean_absolute_difference_in_changes_between_members_as_percent_of_their_mean_size": 0.0}, "CCSD(T) on a cluster against r²SCAN+rVV10": {"on_each_member's_sign": {"agree": 2, "disagree": 0}, "on_each_pair's_order": {"agree": 1, "disagree": 0}, "mean_difference": 0.215, "mean_absolute_difference_as_percent_of_the_mean_size": 34.7, "mean_absolute_difference_in_changes_between_members_as_percent_of_their_mean_size": 37.5}, "RPBE against r²SCAN+rVV10": {"on_each_member's_sign": {"agree": 1, "disagree": 0, "too_close_to_tell": 1}, "on_each_pair's_order": {"agree": 1, "disagree": 0}, "mean_difference": 0.58, "mean_absolute_difference_as_percent_of_the_mean_size": 93.5, "mean_absolute_difference_in_changes_between_members_as_percent_of_their_mean_size": 50.0}, "ωB97M-V on a cluster against r²SCAN+rVV10": {"on_each_member's_sign": {"agree": 2, "disagree": 0}, "on_each_pair's_order": {"agree": 1, "disagree": 0}, "mean_difference": 0.135, "mean_absolute_difference_as_percent_of_the_mean_size": 21.8, "mean_absolute_difference_in_changes_between_members_as_percent_of_their_mean_size": 37.5}}}, {"quantity": "the reaction energy, in eV", "methods_and_checks": ["Plane-wave PAW DFT on slabs in VASP 6.6.1, with no zero-point terms. A learned potential proposed the structures, r²SCAN+rVV10 converged them, and any other method is a single point on those. Where 17 saddles from the same search were set against experiments, mostly for small molecules on silicon and metals, r²SCAN+rVV10's energy from the gas was off by 0.38 eV on average (70% of their mean size), and too low in 16. Against seven measured activation energies of eliminations from silanes, halodisilanes and germanes in the gas, r²SCAN+rVV10 with zero-point terms was off by 0.18 eV on average (8%), and missed our mark on the changes between like reactions (0.28 eV off, or about 100% of their mean size). On those molecules ωB97M-V (7%) and CCSD(T) (5%) met our marks. The highest step of one atom's removal didn't predict the measured activation energies of eight whole etches of Si and SiO₂, and missed our mark. Three of those, all by halogens or their atoms, had a stage for which no path to a stable product was found, and the other five were off by 0.8 eV on average (about 80%). These checks, and any counts of repeated searches, are from calculations in our DFT code, another code. The quickest 26 of 28 steps that were searched afresh in both codes had the same sort of outcome, though in one a search found only a part of the path. Their r²SCAN+rVV10 barriers and other energies differed by a mean 0.018 eV (under 2%), and by at most 0.05 eV but for two reaction energies (0.13 and 0.28 eV), whose searches probably found different products. The other 2 weren't compared. RPBE has no dispersion term, so can put a state that dispersion binds, as it does a large adsorbed molecule, far too high. The methods' agreement is therefore also counted without it. A value “on a cluster” is a hybrid's on the slab, corrected to the named method on a cluster that is cut from it, and so isn't independent of that hybrid's."], "members": [{"member": "HBr", "note": "Its own record lists a doubt. In its adsorbed state a proton is shared or has passed to a base.", "r²SCAN+rVV10": -0.29, "CCSD(T) on a cluster": -0.34, "HSE06-D3(BJ)": -0.44, "rev-vdW-DF2": -0.33, "RPBE": -0.18, "ωB97M-V on a cluster": -0.34}, {"member": "HCl", "note": "Its own record lists a doubt. In its adsorbed complex a proton is shared or has passed to a base.", "r²SCAN+rVV10": -0.19, "CCSD(T) on a cluster": -0.2, "HSE06-D3(BJ)": -0.28, "rev-vdW-DF2": -0.22, "RPBE": -0.13, "ωB97M-V on a cluster": -0.22}], "agreement": {"margin": 0.03, "all methods but CCSD(T) on a cluster and RPBE and ωB97M-V on a cluster": {"on_each_member's_sign": {"agree": 2, "disagree": 0}, "on_each_pair's_order": {"agree": 1, "disagree": 0}}, "all methods": {"on_each_member's_sign": {"agree": 2, "disagree": 0}, "on_each_pair's_order": {"agree": 1, "disagree": 0}}, "HSE06-D3(BJ) against r²SCAN+rVV10": {"on_each_member's_sign": {"agree": 2, "disagree": 0}, "on_each_pair's_order": {"agree": 1, "disagree": 0}, "mean_difference": -0.12, "mean_absolute_difference_as_percent_of_the_mean_size": 50.0, "mean_absolute_difference_in_changes_between_members_as_percent_of_their_mean_size": 60.0}, "rev-vdW-DF2 against r²SCAN+rVV10": {"on_each_member's_sign": {"agree": 2, "disagree": 0}, "on_each_pair's_order": {"agree": 1, "disagree": 0}, "mean_difference": -0.035, "mean_absolute_difference_as_percent_of_the_mean_size": 14.6, "mean_absolute_difference_in_changes_between_members_as_percent_of_their_mean_size": 10.0}, "CCSD(T) on a cluster against r²SCAN+rVV10": {"on_each_member's_sign": {"agree": 2, "disagree": 0}, "on_each_pair's_order": {"agree": 1, "disagree": 0}, "mean_difference": -0.03, "mean_absolute_difference_as_percent_of_the_mean_size": 12.5, "mean_absolute_difference_in_changes_between_members_as_percent_of_their_mean_size": 40.0}, "RPBE against r²SCAN+rVV10": {"on_each_member's_sign": {"agree": 2, "disagree": 0}, "on_each_pair's_order": {"agree": 1, "disagree": 0}, "mean_difference": 0.085, "mean_absolute_difference_as_percent_of_the_mean_size": 35.4, "mean_absolute_difference_in_changes_between_members_as_percent_of_their_mean_size": 50.0}, "ωB97M-V on a cluster against r²SCAN+rVV10": {"on_each_member's_sign": {"agree": 2, "disagree": 0}, "on_each_pair's_order": {"agree": 1, "disagree": 0}, "mean_difference": -0.04, "mean_absolute_difference_as_percent_of_the_mean_size": 16.7, "mean_absolute_difference_in_changes_between_members_as_percent_of_their_mean_size": 20.0}}}]}